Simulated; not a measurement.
{"formula": "LaZnSbO", "space_group": "R-3m", "property": "effective masses", "method": {"name": "r²SCAN without spin–orbit coupling or phonons, as the bare bands' conductivity masses, averaged over each edge's carriers at 300 K", "program": "The DFT code and BoltzTraP2 26.3.1", "known_error": "In our tests against HSE06 with spin–orbit coupling, r²SCAN's mean masses were 8% off for the electrons of 12 semiconductors and 13% off for the holes of nine, which were mostly too light."}, "notes": ["A carrier's mass is the harmonic mean over directions.", "The distance to the next band is the least at one k-point, among the states within 0.1 eV of the edge.", "Spin–orbit coupling on its heavy atoms can change the masses markedly.", "Coordinates of k are in the reciprocal axes of the conventional cell.", "The remaining notes are on the crystal's structure and ground state.", "With spin–orbit coupling a gap in r²SCAN is usually too narrow, so it needn't be nearer the real one than the gap without."], "caution": "The crystal's structure or ground state is in some doubt; see the notes after the results.", "structure": {"cell": {"a": 4.271, "c": 33.594}, "sites": [["La", "6c", 0, 0, 0.1233], ["Zn", "6c", 0, 0, 0.3051], ["Sb", "6c", 0, 0, 0.388], ["O", "6c", 0, 0, 0.1921]], "relaxed_in": "r²SCAN", "starting_structure": "a guess, made by putting other elements into a structure that a learned potential had relaxed, and scaling its cell"}, "values": {"electron_mass_mₑ": 0.73, "electron_masses_by_direction_mₑ": {"in the ab plane": 0.92, "along c": 0.52}, "electron_density_of_states_mass_mₑ": 0.93, "effective_density_of_conduction_states_at_300_K_per_cm3": 2.2e+19, "conduction_bottom_at": "Γ", "distance_to_the_next_conduction_band_eV": 0.48, "hole_mass_mₑ": 0.41, "hole_masses_by_direction_mₑ": {"in the ab plane": 0.29, "along c": 2.4}, "hole_density_of_states_mass_mₑ": 1.0, "effective_density_of_valence_states_at_300_K_per_cm3": 2.6e+19, "valence_top_at": "zone-boundary point k = (0, 0, 1.5)", "distance_to_the_next_valence_band_eV": 0.0}, "ground_state": {"method": "r²SCAN", "program": "dft", "energy_above_hull_meV_per_atom": 79, "magnetic_order": "none"}, "notes_on_the_results": {"notes": ["Two bands meet at the valence top, to within 5 meV.", "The remaining notes are on the crystal's structure and ground state.", "The crystal lies 79 meV per atom above another structure of this formula, one from the Materials Project in space group P4/nmm.", "In r²SCAN, a gap as narrow as this crystal's is often half the real one, or less."]}, "run_times": {"this_property": ["r²SCAN single point with band energies, 2 runs (8 atoms, 169 k-points): 7 s (bands at 1 k-point) and 9 s (bands at 48 k-points) on 4 vCPUs (AMD EPYC).", "r²SCAN single point with band energies, 5 runs (8 atoms, 169 k-points): from 8 s (bands at 150 k-points) to 23 s (bands at 320 k-points) on 16 vCPUs (AMD EPYC), summing to 70 s.", "BoltzTraP2, band interpolation and Boltzmann transport (8 atoms, 3 bands, 657 irreducible k-points): 35 s on 4 vCPUs (AMD EPYC).", "Together these used 22 vCPU-minutes."]}}